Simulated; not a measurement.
{"formula": "CsPbPO4", "space_group": "Pnma", "property": "dielectric response", "method": {"name": "r²SCAN perturbation theory, at 0 K", "program": "dft", "known_error": "In our tests of r²SCAN on salts of Pb or Bi, without spin–orbit coupling, the static permittivity was typically 17% from the measured one and up to 68% (12 crystals), and no electronic permittivity under 10 was compared with a measurement."}, "notes": ["The indices and the reflectance, at normal incidence, hold well below the gap and above the vibrations, and the polarisability is by Clausius and Mossotti's relation. A single permittivity is a mean over directions, and the single index and the reflectance follow from the mean electronic permittivity. The principal indices are listed lowest first, and the birefringence is their spread.", "Tensors have x along a and y in the plane of a and b, and a Born tensor is that of the atom at its site's listed position, with a row for each direction of the field. An element's sites are numbered in the structure's order.", "The listed frequencies are harmonic, at Γ and transverse, with each degenerate set given once. Stability away from Γ wasn't calculated.", "The remaining notes are on the crystal's structure and ground state.", "The gap in r²SCAN is typically 20 to 30% too narrow, by our tests.", "With spin–orbit coupling a gap in r²SCAN is usually too narrow, so it needn't be nearer the real one than the gap without."], "structure": {"cell": {"a": 9.956, "b": 5.672, "c": 9.092}, "sites": [["Cs", "4c", 0.0235, 0.25, 0.1492], ["Pb", "4c", 0.1582, 0.25, 0.593], ["P", "4c", 0.3336, 0.25, 0.9129], ["O", "4c", 0.3981, 0.25, 0.7599], ["O", "4c", 0.4432, 0.25, 0.0351], ["O", "8d", 0.2448, 0.0267, 0.9336]], "relaxed_in": "r²SCAN", "starting_structure": "a calculated one from the Materials Project"}, "values": {"static_permittivity": 16.3, "electronic_permittivity": 3.16, "ionic_permittivity": 13.1, "refractive_index": 1.78, "principal_refractive_indices": [1.749, 1.781, 1.801], "birefringence": 0.052, "reflectance_below_the_gap": 0.078, "electronic_polarisability_Å3_per_formula_unit": 12.8, "static_permittivity_tensor": [[15.2, 0, 0], [0, 25.3, 0], [0, 0, 8.44]], "electronic_permittivity_tensor": [[3.17, 0, 0], [0, 3.24, 0], [0, 0, 3.06]], "born_charges_e": [{"site": "Cs", "mean": 1.41, "tensor": [[1.42, 0, -0.11], [0, 1.4, 0], [-0.08, 0, 1.42]]}, {"site": "Pb", "mean": 2.97, "tensor": [[3.27, 0, 0.32], [0, 2.99, 0], [0.18, 0, 2.66]]}, {"site": "P", "mean": 3.15, "tensor": [[2.73, 0, 0.6], [0, 3.9, 0], [-0.78, 0, 2.83]]}, {"site": "O1", "mean": -1.81, "tensor": [[-1.88, 0, -0.35], [0, -1.28, 0], [-0.03, 0, -2.26]]}, {"site": "O2", "mean": -1.91, "tensor": [[-2.46, 0, -0.38], [0, -1.59, 0], [0.06, 0, -1.7]]}, {"site": "O3", "mean": -1.91, "tensor": [[-1.54, -0.23, -0.25], [-0.33, -2.71, 0.78], [0.01, 0.67, -1.48]]}], "infrared_active_frequencies_cm-1": [40, 43, 46, 61, 68, 74, 79, 85, 116, 122, 123, 159, 188, 206, 216, 218, 392, 399, 433, 532, 545, 547, 560, 585, 909, 910, 958, 961, 977, 1045, 1058], "permittivity_that_each_adds": [0.0, 5.33, 1.21, 0.0, 0.96, 0.25, 0.04, 0.0, 2.43, 0.81, 0.16, 0.51, 0.0, 0.05, 0.57, 0.11, 0.08, 0.02, 0.0, 0.06, 0.08, 0.05, 0.04, 0.02, 0.0, 0.0, 0.17, 0.08, 0.01, 0.07, 0.01], "other_optical_frequencies_cm-1": [34, 34, 35, 42, 43, 48, 53, 55, 61, 65, 71, 72, 78, 79, 88, 99, 120, 126, 133, 144, 149, 151, 159, 164, 213, 217, 224, 232, 241, 390, 399, 402, 408, 409, 532, 537, 537, 538, 539, 570, 596, 905, 908, 954, 955, 957, 964, 976, 1030, 1060], "highest_polar_longitudinal_frequency_cm-1": 1087}, "ground_state": {"method": "r²SCAN", "program": "dft", "energy_above_hull_meV_per_atom": 0, "magnetic_order": "none"}, "notes_on_the_results": {"notes": ["Of the 13.1 that the ions add to the mean permittivity, 5.33 comes from the vibration at 43 cm⁻¹ (kinetic energy 58% O and 30% Pb), 2.43 from that at 116 cm⁻¹ (58% O, 19% P and 16% Pb) and 1.21 from that at 46 cm⁻¹ (49% Cs and 40% Pb). The polar vibrations' mean frequency, weighted by what each adds and taken over inverse squares, is 57 cm⁻¹.", "The lowest optical vibration's kinetic energy is 86% Pb, and the highest one's 56% O and 44% P.", "The structure's symmetry forbids piezoelectricity."]}, "run_times": {"this_property": ["r²SCAN DFPT Γ-point phonons, permittivity and Born charges with their ground state (28 atoms, 24 k-points, further k-points of its own for the field's response): 71 s on 16 vCPUs (AMD EPYC)."]}}